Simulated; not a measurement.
{"formula": "Sb2OTe2", "space_group": "C2/m", "property": "spin–orbit splittings at the band edges", "method": {"name": "r²SCAN with spin–orbit coupling", "program": "dft", "known_error": "In our tests on 11 semiconductors with no atom heavier than tellurium, r²SCAN's split-off energies were typically 5% under the measured ones (in Carrier and Wei, arXiv:cond-mat/0403409), while its gaps are usually too narrow, and its spin splittings have had only one test against measurement (Sakano et al., arXiv:1205.3005)."}, "notes": ["The bands, and so the gap, were made self-consistent with spin–orbit coupling, with no atom moved.", "The crystal has an inversion, which with time reversal keeps every level twofold, so no band's spins are split.", "Coordinates of k are in the reciprocal axes of the conventional cell.", "The remaining notes are on the crystal's structure and ground state.", "The ground state's two gaps alone don't show whether spin–orbit coupling has inverted the bands.", "Without spin–orbit coupling, a narrow gap in r²SCAN+rVV10 of a compound of Sb, Te, Hg or Tl can be too wide as well as too narrow."], "structure": {"cell": {"a": 12.039, "b": 4.227, "c": 11.207, "beta": 103.61}, "sites": [["Sb", "4i", 0.1138, 0, 0.3781], ["Sb", "4i", 0.2087, 0, 0.8801], ["O", "4i", 0.2591, 0, 0.0641], ["Te", "4i", 0.351, 0, 0.4078], ["Te", "4i", 0.4268, 0, 0.8213]], "relaxed_in": "r²SCAN+rVV10", "starting_structure": "a guess, made by putting other elements into another crystal's structure, and relaxing or resizing it with learned potentials"}, "values": {"r²SCAN_gap_without_the_coupling_eV": 0.21, "r²SCAN_gap_with_the_coupling_eV": 0.18, "valence_top_at": "near k = (1, 0.1, 0)", "conduction_bottom_at": "near k = (1, 0.19, −0.42)", "valence_spin_splitting_meV": 0, "valence_spin_splitting_coefficient_α_eV_Å": 0, "conduction_spin_splitting_meV": 0, "conduction_spin_splitting_coefficient_α_eV_Å": 0}, "ground_state": {"method": "r²SCAN+rVV10", "program": "dft", "energy_above_hull_meV_per_atom": 50, "magnetic_order": "none"}, "notes_on_the_results": {"notes": ["Without the coupling, neither edge is a threefold level that lies clear of the other bands, so no split-off energy is given."]}, "run_times": {"this_property": ["r²SCAN single point, 2 runs (10 atoms): 10 s (36 k-points) and 22 s (150 k-points) on 4 vCPUs (AMD EPYC).", "r²SCAN single point with band energies, 2 runs (10 atoms, 96 k-points): 9 s (bands at 51 k-points) and 17 s (bands at 159 k-points) on 16 vCPUs (AMD EPYC).", "r²SCAN+SOC single point with band energies (10 atoms, 81 k-points, with a search for the band edges over many further k-points): 25 s on 16 vCPUs (AMD EPYC).", "Together these used 16 vCPU-minutes."]}}